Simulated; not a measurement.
{"series": "W through openings in monolayer 1H-WS₂", "what_changes": "the opening", "about": "These values are gathered from the members' own records, and the series may have further members that aren't given here. A pair of members is compared in the methods that have both. The methods disagree on it if two put it in opposite orders, each by more than any stated margin, and it's otherwise too close to tell if one is within that margin. Signs are counted likewise. A percentage is null where the mean size is within the margin. Agreement between methods doesn't show that they're right.", "quantities": [{"quantity": "the barrier for one neutral atom to pass through, from where it lands on the upper face (0 where it falls into the opening; a low one can hide a deep trap, as it leaves out the energy to get away), in eV", "methods_and_checks": ["Plane-wave PAW DFT in our DFT code, on a neutral, free-standing sheet. r²SCAN+rVV10 (in TaS₂ and NbS₂, rev-vdW-DF2) relaxed the minima and paths, which the learned potential PET-MAD-S 1.6 proposed, and the other functionals are single points at its structures. The barriers are unchecked, as we found no measured one for a metal's passage through a known opening. Against related measurements, mostly on supported sheets or bulk crystals, r²SCAN+rVV10 missed two of our marks. Taking a top under the free atom's energy plus 0.3 eV as passable, it gave 4 of 5 reported outcomes (3 of them inferred with DFT's help), but not the only one that was blocked, Au at bilayer silica. For K on graphene it gave a binding 46% (0.46 eV) stronger, and a height just over 7% lower, than those on graphite, against marks of 25% and 7%. It met our marks on 6 bond lengths in graphene's holes (1.2% off on average; 4 are EXAFS fits of N-doped carbon powders) and on adatoms' sites and magnetism (5 of 6 right, but not Co's site). The search can miss a lower path or minimum. A second one, with other random starts and twice the effort, moved 5 of 58 random cases' barriers by over 0.1 eV: one down by 0.4 eV (53%), and four up by 8 to 14%. Another learned potential led DFT to a barrier over 0.1 eV lower in 2 of 27 (by 4 to 5%), and to such a deeper minimum in 1 of 28 (by 7% of its binding). Cells about twice as large moved 10 barriers by 0.05 eV on average (1.5% of their mean, but 45% of the smallest), and their binding energies by up to 7%, though the cases that depend most on the k-mesh weren't among them. In 4 cases VASP, on the same structures, differed by up to 0.02 eV in the barrier (at most 8%) and up to 0.13 eV in the binding energy (29% of that one)."]}, {"quantity": "the atom's binding energy in the deepest minimum that was found at the opening with the sheet's atoms in their places, from the free atom (positive where it binds), in eV", "methods_and_checks": ["Plane-wave PAW DFT in our DFT code, on a neutral, free-standing sheet. r²SCAN+rVV10 (in TaS₂ and NbS₂, rev-vdW-DF2) relaxed the minima and paths, which the learned potential PET-MAD-S 1.6 proposed, and the other functionals are single points at its structures. The barriers are unchecked, as we found no measured one for a metal's passage through a known opening. Against related measurements, mostly on supported sheets or bulk crystals, r²SCAN+rVV10 missed two of our marks. Taking a top under the free atom's energy plus 0.3 eV as passable, it gave 4 of 5 reported outcomes (3 of them inferred with DFT's help), but not the only one that was blocked, Au at bilayer silica. For K on graphene it gave a binding 46% (0.46 eV) stronger, and a height just over 7% lower, than those on graphite, against marks of 25% and 7%. It met our marks on 6 bond lengths in graphene's holes (1.2% off on average; 4 are EXAFS fits of N-doped carbon powders) and on adatoms' sites and magnetism (5 of 6 right, but not Co's site). The search can miss a lower path or minimum. A second one, with other random starts and twice the effort, moved 5 of 58 random cases' barriers by over 0.1 eV: one down by 0.4 eV (53%), and four up by 8 to 14%. Another learned potential led DFT to a barrier over 0.1 eV lower in 2 of 27 (by 4 to 5%), and to such a deeper minimum in 1 of 28 (by 7% of its binding). Cells about twice as large moved 10 barriers by 0.05 eV on average (1.5% of their mean, but 45% of the smallest), and their binding energies by up to 7%, though the cases that depend most on the k-mesh weren't among them. In 4 cases VASP, on the same structures, differed by up to 0.02 eV in the barrier (at most 8%) and up to 0.13 eV in the binding energy (29% of that one)."], "members": [{"member": "O in place of one S of the upper face", "note": "In r²SCAN+rVV10 a minimum with an atom of the sheet out of its place lies 1.31 eV deeper.", "r²SCAN+rVV10": 3.31, "HSE06+rVV10": 3.33, "rev-vdW-DF2": 3.87, "RPBE": 2.6}, {"member": "no defect", "note": "In r²SCAN+rVV10 a minimum with an atom of the sheet out of its place lies 1.45 eV deeper.", "r²SCAN+rVV10": 2.54, "HSE06+rVV10": 2.51, "rev-vdW-DF2": 3.14, "RPBE": 1.94}, {"member": "one S vacancy in the upper face", "r²SCAN+rVV10": 4.52, "HSE06+rVV10": 4.7, "rev-vdW-DF2": 4.91, "RPBE": 3.73}, {"member": "one W vacancy", "r²SCAN+rVV10": 15.22, "HSE06+rVV10": 16.03, "rev-vdW-DF2": 15.32, "RPBE": 14.03}, {"member": "two S vacancies, one in each face and as close as they can be", "r²SCAN+rVV10": 4.55, "HSE06+rVV10": 4.74, "rev-vdW-DF2": 5.1, "RPBE": 3.79}, {"member": "two neighbouring S vacancies in the upper face", "r²SCAN+rVV10": 5.37, "HSE06+rVV10": 5.42, "rev-vdW-DF2": 5.9, "RPBE": 4.67}, {"member": "a vacancy of one W and three of its S neighbours (cut from the upper face)", "note": "The top is a crossing of two electronic states, and not a smooth saddle. Other functionals would put that crossing elsewhere, so their single points there are probably too low.", "r²SCAN+rVV10": 9.37, "HSE06+rVV10": 9.58, "rev-vdW-DF2": 9.86, "RPBE": 8.83}, {"member": "two neighbouring empty S columns", "r²SCAN+rVV10": 5.73, "HSE06+rVV10": 5.89, "rev-vdW-DF2": 6.21, "RPBE": 4.92}]}]}